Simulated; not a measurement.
{"formula": "AgCuGa2O4", "space_group": "P-6m2", "property": "point defect", "of": {"defect": "Cu on Ga's site"}, "method": {"name": "r²SCAN supercell at one k-point, searched from several starting structures in PBEsol, corrected for its size, and set against HSE06's band edges", "program": "VASP 6.6.1, with our DFT code for the band edges and the permittivity, and pydefect 0.10.1 for the correction"}, "notes": ["Charges from 0 to −4 were calculated, in a supercell of 96 atoms whose images lie 10.3 Å apart. There, at one mean-value k-point, away from Γ, VASP relaxed 15 defect structures with PBEsol, and then, with r²SCAN, the best at each charge that the defect held. A relaxation stops, often at its first step in the second functional, once it is predicted to gain under 4 meV more in the first or 8 meV in the second, and that gain is counted. One that runs out of steps may have up to 50 meV left. The size correction (after Kumagai and Oba) uses a static permittivity of 7.6 to 11.6 by axis.", "Each charge's spin was chosen at a k-point that splits degenerate levels, and in PBEsol unless another came close there, so a higher one may be the true one. Only the nearest neighbours are listed, so longer bonds may be left out.", "The remaining notes are on the crystal's structure and ground state.", "r²SCAN binds monovalent Cu in oxides too weakly against divalent Cu and the metal, by about 0.1 eV for each Cu atom in our test against measurement. So it makes Cu₂O unstable against CuO and Cu, though the real one is stable.", "r²SCAN puts Cu's and Ag's filled d levels too high, so such a compound's gap is typically 0.8 to 1.5 eV too narrow, and can close."], "caution": "Some of these results are doubtful; see the notes after them.", "values": {"stable_charges": null, "transition_levels": null, "formation_energy_with_fermi_level_at_valence_band_top_eV": null, "formation_energy_with_fermi_level_in_mid_gap_eV": null}, "structure": {"cell": {"a": 2.976, "c": 11.924}, "sites": [["Ag", "1a", 0, 0, 0], ["Cu", "1d", "1/3", "2/3", 0.5], ["Ga", "2i", "2/3", "1/3", 0.2605], ["O", "2g", 0, 0, 0.1763], ["O", "2h", "1/3", "2/3", 0.3449]], "relaxed_in": "r²SCAN", "starting_structure": "a calculated one from the Open Quantum Materials Database"}, "ground_state": {"method": "r²SCAN", "program": "our DFT code", "energy_above_hull_meV_per_atom": 31, "magnetic_order": "none"}, "notes_on_the_results": {"notes": ["The band edges are HSE06's, by our DFT code, 1.6 eV apart. Aligned by the mean electrostatic potential, HSE06's valence-band top lies 0.78 eV below r²SCAN's, and its conduction-band bottom 0.23 eV above r²SCAN's, whose gap is 0.64 eV with the supercell's settings. Unless it is said below, a deep level stays put while those edges move, so its depth changes by that edge's shift.", "The defect's levels aren't settled, since at a charge of −2 a run didn't finish or didn't settle.", "The study goes on without counting those runs of the defect, so none of the numbers below is settled. As the Fermi level rises through the gap, the defect's charge goes from 0 to −1. (0/−1) lies 1.12 eV above the valence-band top and 0.53 eV below the conduction-band bottom.", "At a charge of −1, with one unpaired electron and 65% of the atoms' spin on one Cu, it has 6 O at 2.02 to 2.20 Å, where Ga had 6 O at 1.99 Å. At a charge of 0, with two unpaired electrons and 42% of the atoms' spin on one Cu, it has 6 O at 2.02 Å, where Ga had 6 O at 1.99 Å.", "Formation energy, not settled: 0.31 eV with the Fermi level in mid-gap (0.31 eV at the valence-band top and −0.22 eV at the conduction-band bottom), under the conditions of growth that favour the defect most, with chemical potentials, counted from the elements at 0 K, of −0.44 eV for Cu and −3.57 eV for Ga, in equilibrium with O₂ gas at 1000 K and 1 bar, solid CuO from the Materials Project and solid Ga₂O₃ from the Materials Project. Under the conditions that favour it least, it costs 0.17 eV more. Where the energy is below zero, the defect would form until it had moved the Fermi level. These energies put the crystal 31 meV per atom above its competing phases of other formulas, so it is taken as level with them, which narrows the chemical potentials' range or fixes them.", "At a charge of −1 the defect can capture a hole from the valence-band top, which frees 1.12 eV. Its luminescence isn't settled, since its levels aren't, so these numbers are only for information. The atoms then move, by 1.8 amu^½ Å in mass-weighted distance, and give 0.28 eV to phonons, so the emission peaks at 0.84 eV. Of that relaxation, 0.11 eV is the correction for the cell's size, mostly for the ions' polarisation beyond it. The motion and its forces are only those within the cell. By the forces that set off that motion, the phonons' mean energy is 49 meV, and so the Huang–Rhys factor is 5.7. That makes the band 0.27 eV wide at half its height in the cold, and 0.32 eV at 300 K. The two states' parabolas cross 0.63 eV up, which is the classical barrier to capture without light. Any error in HSE06's gap passes into these energies.", "At a charge of −2 at least one starting structure didn't settle, or rearranged the whole cell, and is left out. Where Cu has a partly filled d or f shell, its levels are less sure, since r²SCAN misplaces such a shell. No run was made at a positive charge, since the search stops where PBEsol shows no level of the defect's own for more holes, so such a state isn't ruled out."], "on_the_method": {"known_error": "This sort of defect wasn't checked systematically, but donors' levels deeper than 0.1 eV were 0.4 eV from measured ones on average, and anion vacancies' 0.6 eV; formation energies were 0.5 eV off for Schottky and Frenkel pairs, nearly all in halides, and a like calculation of neutral oxygen vacancies was 0.8 eV off."}}, "run_times": {"this_property": ["Our DFT code, r²SCAN single point (8 atoms, 128 k-points): 8 s on 4 vCPUs (AMD EPYC).", "Our DFT code, HSE06 single point with band energies (8 atoms, 243 k-points, bands at 4 k-points): 70 s on 16 vCPUs (AMD EPYC).", "Our DFT code, r²SCAN single point with band energies (8 atoms, 300 k-points, bands at 4 k-points): 6 s on 4 vCPUs (AMD EPYC).", "Our DFT code, r²SCAN DFPT Γ-point phonons, permittivity and Born charges with their ground state (8 atoms, 363 k-points, further k-points of its own for the field's response): 34 s on 16 vCPUs (AMD EPYC).", "pydefect, finite-size charge corrections, 13 runs: 2 to 4 s each on 4 vCPUs (AMD EPYC), summing to 36 s.", "Its runs, timed or not, include those on the perfect crystal, and any on an element, but not those behind its hull of competing phases."]}}